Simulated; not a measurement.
{"formula": "ZrTaGa", "space_group": "Fmmm", "property": "orbital make-up of the electronic states", "method": {"name": "r²SCAN, with Löwdin's projections of the states", "program": "our DFT code", "known_error": "In our tests on 61 crystals, our DFT code and VASP agreed within 0.05 eV on a centre and 1 point on a share nine times in ten, but another choice of orbitals often changes a share by 10 to 60% of itself, and typically moves a centre by 0.1 eV, or by 0.3 for an early metal's d and 0.7 for a metal's p."}, "notes": ["Our DFT code projects the states on free atoms' orbitals, made orthogonal by Löwdin's method, and our own script averages over energy, so counts and shares are approximate.", "A shell's centre is the mean energy of the middle 80% of its filled states, over all its element's atoms, and its marks are the means around their 10% and 90% points. Its count includes its share of the bonds, so a formally empty shell has one too.", "Energies are from the Fermi level, and states are counted down to −17 eV. A shell may have gaps between its marks, so its centre is a mean and needn't be a level. Weight in a distant band can pull a mark far out, and the centre too.", "Densities of states are of both spins, and are converged to about 5%, except beside narrow peaks and in dips. Those at the Fermi level are averaged over about 0.1 eV, so beside a steep edge they take in its tail.", "The rest of the states lies in shells that aren't named, such as most elements' outer s, or in no orbital, as between the atoms. Most metals' empty p shells aren't projected on, so their neighbours' counts and shares take in part of that weight.", "These states are calculated without spin–orbit coupling, which would split Ta 5d."], "structure": {"cell": {"a": 5.24, "b": 9.009, "c": 9.29}, "sites": [["Zr", "8h", 0, 0.1549, 0], ["Ta", "8i", 0, 0, 0.3475], ["Ga", "8f", 0.25, 0.25, 0.25]], "relaxed_in": "r²SCAN", "starting_structure": "a calculated one from the Open Quantum Materials Database"}, "values": {"filled_shells": {"Zr 4d": {"electrons_per_atom": 3.1, "centre_eV": -1.55, "lower_mark_eV": -4.4, "upper_mark_eV": -0.5}, "Ta 5d": {"electrons_per_atom": 3.9, "centre_eV": -1.48, "lower_mark_eV": -4.0, "upper_mark_eV": -0.4}, "Ga 4s": {"electrons_per_atom": 1.0, "centre_eV": -6.8, "lower_mark_eV": -8.9, "upper_mark_eV": -2.6}, "Ga 4p": {"electrons_per_atom": 2.5, "centre_eV": -2.58, "lower_mark_eV": -6.3, "upper_mark_eV": -0.7}}, "states_at_the_fermi_level_per_eV_per_atom": 0.42, "mean_states_per_eV_per_atom_in_ranges_from_the_fermi_level": {"−1.5 to 0 eV": 1.22, "−0.3 to 0 eV": 0.66, "0 to 0.3 eV": 0.28, "0 to 1.5 eV": 0.51}, "shares_at_the_fermi_level_percent": {"Ta 5d": 47, "Zr 4d": 33, "Ga 4p": 11, "the rest": 8}, "states_at_the_fermi_level_per_eV_per_atom_of_its_element": {"Zr 4d": 0.41, "Ta 5d": 0.59, "Ga 4s": 0.005, "Ga 4p": 0.14}}, "ground_state": {"method": "r²SCAN", "program": "our DFT code", "energy_above_hull_meV_per_atom": 51, "magnetic_order": "none"}, "notes_on_the_results": {"notes": ["Within 1.5 eV of the Fermi level the density of states, per eV and atom and averaged over about 0.1 eV, is highest (1.93) at −1.00 eV. It stays above half of that from −1.73 to −0.68 eV, which reaches beyond those 1.5 eV. Within 1.5 eV of the Fermi level it is lowest (0.26) at +0.20 eV."]}, "run_times": {"this_property": ["Our DFT code, r²SCAN single point with density of states (6 atoms, 9×9×9 k-mesh, 16×16×16 k-mesh for the density of states): 15 s on 16 vCPUs (AMD EPYC)."]}}